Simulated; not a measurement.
{"formula": "La2NiPt4Sn3", "space_group": "P-4m2", "property": "orbital make-up of the electronic states", "method": {"name": "r²SCAN, with Löwdin's projections of the states", "program": "our DFT code", "known_error": "In our tests on 61 crystals, our DFT code and VASP agreed within 0.05 eV on a centre and 1 point on a share nine times in ten, but another choice of orbitals often changes a share by 10 to 60% of itself, and typically moves a centre by 0.1 eV, or by 0.3 for an early metal's d and 0.7 for a metal's p."}, "notes": ["Our DFT code projects the states on free atoms' orbitals, made orthogonal by Löwdin's method, and our own script averages over energy, so counts and shares are approximate.", "A shell's centre is the mean energy of the middle 80% of its filled states, over all its element's atoms, and its marks are the means around their 10% and 90% points. Its count includes its share of the bonds, so a formally empty shell has one too.", "Energies are from the Fermi level, and states are counted down to −12 eV, or −17 for La 5d, Sn 5s and Sn 5p. A shell may have gaps between its marks, so its centre is a mean and needn't be a level. Weight in a distant band can pull a mark far out, and the centre too.", "Densities of states are of both spins, and are converged to about 5%, except beside narrow peaks and in dips. Those at the Fermi level are averaged over about 0.1 eV, so beside a steep edge they take in its tail.", "The rest of the states lies in shells that aren't named, such as most elements' outer s, or in no orbital, as between the atoms. Most metals' empty p shells aren't projected on, so their neighbours' counts and shares take in part of that weight.", "The d shell of La is wide enough to take in part of the neighbours' states, so its weight in the filled states and at the Fermi level can be too high.", "The f shell of La is empty in the free atom, so its count is mixed in from other states, and its weight in the filled states and at the Fermi level depends much on the projection.", "These states are calculated without spin–orbit coupling, which would split Pt 5d and Sn 5p."], "caution": "The crystal's structure or ground state is in some doubt; see the notes after the results.", "structure": {"cell": {"a": 4.475, "c": 10.782}, "sites": [["La", "2g", 0, 0.5, 0.2358], ["Ni", "1a", 0, 0, 0], ["Pt", "1c", 0.5, 0.5, 0.5], ["Pt", "1d", 0, 0, 0.5], ["Pt", "2g", 0, 0.5, 0.8733], ["Sn", "1b", 0.5, 0.5, 0], ["Sn", "2g", 0, 0.5, 0.6322]], "relaxed_in": "r²SCAN", "starting_structure": "a calculated one from the Alexandria database"}, "values": {"filled_shells": {"La 5d": {"electrons_per_atom": 2.1, "centre_eV": -2.49, "lower_mark_eV": -6.8, "upper_mark_eV": -0.3}, "La 4f": {"electrons_per_atom": 0.2, "centre_eV": -1.83, "lower_mark_eV": -4.5, "upper_mark_eV": -0.2}, "Ni 3d": {"electrons_per_atom": 8.9, "centre_eV": -1.1, "lower_mark_eV": -3.0, "upper_mark_eV": -0.3}, "Pt 5d": {"electrons_per_atom": 9.1, "centre_eV": -3.46, "lower_mark_eV": -4.9, "upper_mark_eV": -1.7}, "Sn 5s": {"electrons_per_atom": 1.4, "centre_eV": -8.06, "lower_mark_eV": -9.4, "upper_mark_eV": -2.4}, "Sn 5p": {"electrons_per_atom": 2.8, "centre_eV": -3.43, "lower_mark_eV": -5.7, "upper_mark_eV": -0.6}}, "states_at_the_fermi_level_per_eV_per_atom": 0.71, "mean_states_per_eV_per_atom_in_ranges_from_the_fermi_level": {"−1.5 to 0 eV": 1.01, "−0.3 to 0 eV": 0.94, "0 to 0.3 eV": 0.61, "0 to 1.5 eV": 0.51}, "shares_at_the_fermi_level_percent": {"Ni 3d": 24, "Sn 5p": 22, "La 5d": 21, "Pt 5d": 21, "La 4f": 3, "Sn 5s": 2, "the rest": 8}, "states_at_the_fermi_level_per_eV_per_atom_of_its_element": {"La 5d": 0.73, "La 4f": 0.096, "Ni 3d": 1.7, "Pt 5d": 0.37, "Sn 5s": 0.043, "Sn 5p": 0.52}}, "ground_state": {"method": "r²SCAN", "program": "our DFT code", "energy_above_hull_meV_per_atom": 92, "magnetic_order": "ferromagnetic", "kind_of_order_is_decided_in_this_method": false}, "notes_on_the_results": {"notes": ["Within 1.5 eV of the Fermi level the density of states, per eV and atom and averaged over about 0.1 eV, is highest (1.28) at −0.95 eV. It stays above half of that from −1.63 to +0.08 eV, which reaches beyond those 1.5 eV. Within 1.5 eV of the Fermi level it is lowest (0.41) at +1.05 eV.", "The remaining notes are on the crystal's structure and ground state.", "The magnetic order is undecided, since the lowest states are too close to rank with confidence. DFT often gives a metal weak moments that the real one lacks, so this one's may not be real."]}, "run_times": {"this_property": ["Our DFT code, r²SCAN single point with density of states, 2 runs (10 atoms, 1,350-point k-mesh for the density of states, spin-polarised): 3.2 min (256 k-points) and 4.3 min (720 k-points) on 16 vCPUs (Intel Xeon)."]}}